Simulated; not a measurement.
{"formula": "La2Ir4GeP3", "space_group": "P-4m2", "property": "plasma frequency and Fermi velocity", "method": {"name": "r²SCAN", "program": "The DFT code and BoltzTraP2 26.3.1", "known_error": "In our tests on 28 metals, its plasma frequencies missed the measured ones by 13% in the median and were mostly too high, most of all in the magnets Fe and FeSn, at 1.7 and 2.6 times the measured."}, "notes": ["BoltzTraP2 interpolated the bands from 300 irreducible k-points. The sums over the Fermi surface are at 300 K, without spin–orbit coupling. The plasma frequency is Drude's, unscreened. All electrons are taken to have one mean free path λ, which isn't calculated. Correlations that make electrons heavier are left out."], "structure": {"cell": {"a": 4.191, "c": 9.866}, "sites": [["La", "2g", 0, 0.5, 0.2546], ["Ir", "1a", 0, 0, 0], ["Ir", "1b", 0.5, 0.5, 0], ["Ir", "2g", 0, 0.5, 0.625], ["Ge", "1c", 0.5, 0.5, 0.5], ["P", "1d", 0, 0, 0.5], ["P", "2g", 0, 0.5, 0.8642]], "relaxed_in": "r²SCAN", "starting_structure": "a calculated one from the Alexandria database"}, "values": {"plasma_frequency_eV": 3.48, "rms_fermi_velocity_1e5_m_per_s": 3.81, "resistivity_times_mean_free_path_1e-16_ohm_m2": 17.3, "lowest_plasma_frequency_eV": 2.14, "highest_plasma_frequency_eV": 3.98, "resistivity_times_mean_free_path_along_best_axis_1e-16_ohm_m2": 13.6, "resistivity_times_mean_free_path_along_worst_axis_1e-16_ohm_m2": 37.7}, "ground_state": {"method": "r²SCAN", "program": "dft", "energy_above_hull_meV_per_atom": 56, "magnetic_order": "none"}, "notes_on_the_results": {"notes": ["The plasma frequency is 3.98 eV in the ab plane and 2.14 along c, with a root mean square of 3.48. On their own k-mesh, these sums have 0.55 states per eV and atom at the Fermi level.", "The resistivity times λ is 13.6 × 10⁻¹⁶ Ω m² in the ab plane and 37.7 along c, with a harmonic mean of 17.3."]}, "run_times": {"this_property": ["r²SCAN single point with band energies (10 atoms, 256 k-points, bands at 56 k-points): 44 s on 4 vCPUs (Intel Xeon).", "r²SCAN single point with band energies, 4 runs (10 atoms, 256 k-points): from 15 s (bands at 126 k-points) to 40 s (bands at 320 k-points) on 16 vCPUs, summing to 85 s.", "BoltzTraP2, band interpolation and Boltzmann transport, 3 runs (10 atoms, 6 bands): from 3 s (56 irreducible k-points) to 5 s (300 irreducible k-points) on 4 vCPUs (AMD EPYC), summing to 11 s.", "Together these used 26 vCPU-minutes."]}}